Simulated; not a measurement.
{"formula": "KGaThBr6", "space_group": "P-31c", "property": "electric field gradients and quadrupole couplings", "method": {"name": "r²SCAN+rVV10", "program": "dft", "known_error": "In our tests on 74 crystals, 83 quadrupole couplings of various elements lay typically 10% from the measured ones, and within 25% four times in five, though small ones can be far off."}, "notes": ["The gradients are for atoms at rest. Vzz is the tensor's principal value of largest size. A coupling is the size of eQVzz/h, for the isotope's tabulated quadrupole moment Q (Stone, IAEA, INDC(NDS)-0833, 2021).", "Spin–orbit coupling is left out, which can move the gradients at and beside Th. In our tests it moved some heavy elements' by next to nothing, and Bi's in Bi₂Se₃ by over half.", "We haven't compared a gradient at Th with measurement, so the known error doesn't cover it.", "The remaining notes are on the crystal's structure and ground state.", "The gap of a halide in r²SCAN+rVV10 is typically 25 to 35% too narrow, by our tests.", "With spin–orbit coupling a gap in r²SCAN+rVV10 is usually too narrow, so it needn't be nearer the real one than the gap without."], "values": {"sites": {"K": {"Vzz_1e21_V_per_m2": 0.46, "asymmetry": 0.0, "isotope": "39K", "quadrupole_coupling_size_MHz": 0.668, "highest_NQR_line_MHz": 0.334}, "Ga": {"Vzz_1e21_V_per_m2": 0.46, "asymmetry": 0.0, "isotope": "69Ga", "quadrupole_coupling_size_MHz": 1.9, "highest_NQR_line_MHz": 0.95}, "Th": {"Vzz_1e21_V_per_m2": 4.33, "asymmetry": 0.0, "isotope": "229Th", "quadrupole_coupling_size_MHz": 326, "highest_NQR_line_MHz": 97.7}, "Br": {"Vzz_1e21_V_per_m2": -7.36, "asymmetry": 0.44, "Vzz_axis": "at 85° to its shortest bond (to Th)", "isotope": "79Br", "quadrupole_coupling_size_MHz": 54.9, "highest_NQR_line_MHz": 28.3}}}, "structure": {"cell": {"a": 7.727, "c": 13.105}, "sites": [["K", "2b", 0, 0, 0], ["Ga", "2c", "1/3", "2/3", 0.25], ["Th", "2d", "2/3", "1/3", 0.25], ["Br", "12i", 0.0224, 0.3714, 0.6271]], "relaxed_in": "r²SCAN+rVV10", "starting_structure": "a calculated one from the Alexandria database"}, "ground_state": {"method": "r²SCAN+rVV10", "program": "dft", "energy_above_hull_meV_per_atom": 74, "magnetic_order": "none"}, "notes_on_the_results": {"notes": ["By Löwdin's projections, Br's p orbital along the axis of Vzz holds 1.86 electrons, and the two across it 1.76 each on average. These counts move charge from anions to cations, so they compare only between sites with like neighbours, and to about 0.03 electron. In our tests an imbalance of under 0.2 electron followed the gradient poorly."]}, "run_times": {"this_property": ["r²SCAN+rVV10 single point with electric field gradients (18 atoms, 75 k-points): 12 s on 16 vCPUs (Intel Xeon).", "r²SCAN+rVV10 single point (18 atoms, 75 k-points): 21 s on 16 vCPUs (Intel Xeon).", "Together these used 8.8 vCPU-minutes."]}}